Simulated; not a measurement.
{"material": "A free film of rock salt (Fm-3m) MgO with (110) faces, 5 layers of cations thick, at its crystal's own lattice, bare", "series": ["A free film of rock salt (Fm-3m) MgO with (110) faces, at its crystal's own lattice, bare. What changes is the thickness.", "A free film of a compound in the phase rock salt (Fm-3m) with (110) faces, 5 layers of cations thick, at its crystal's own lattice, bare. What changes is the compound."], "method": "Plane-wave PAW DFT in VASP 6.6.1, with static nuclei and a 600 eV cutoff, on a neutral periodic film of Mg5O5 with 14 Å of vacuum and a dipole correction. It was cut from the crystal's r²SCAN+rVV10 structure (indexed on a cell of 4.187, 4.187 and 4.187 Å at 90.0°, 90.0° and 90.0°), with a face of 2.961 × 4.187 Å at 90.0°. Energies are on a 5×2 k-mesh that is shifted off Γ. Levels are on a 6×4 one with Γ, which can miss a band's edge, and so are HSE06's energies, as differences from r²SCAN+rVV10's. One-shot HSE06 is HSE06's energy and levels on r²SCAN+rVV10's orbitals, without self-consistency. There is no vibrational energy, substrate or electrode. The learned potential PET-MAD, with an electrostatic term of ours, relaxed 124 arrangements of a face on 1 cut between the layers of cations, with the inside held, and then 10 whole films. With its steps, r²SCAN+rVV10 relaxed 1 structure. No larger cell was searched, and no other phase unless the film fell into it. Every atom was free, with no symmetry. The other functionals' values are single points on that structure and on its crystal's. By our own marks, a film keeps its phase if at most a twentieth of its middle layers' bonds break, as few are new, and as vectors they lie within 0.35 Å of the crystal's on average. A bond that moves by over 1.2 Å counts as broken.", "known_errors": ["r²SCAN+rVV10's bare surface energies, as means over Wulff shapes, against 17 measured on oxides, nearly all by calorimetry on powders: 28% off on average (our mark is 25%), and 7 are too large in size; the changes between them are 79% off (mark 50%), and 37 of 49 go the right way. This missed our marks. The measurements disagree too: monoclinic ZrO2 has 3.45 J/m² by its heat of solution (Radha et al., 2009), and 1.93 by that of adsorbing water (Drazin and Castro, 2015).", "r²SCAN+rVV10's shifts of the outer atoms, against 18 from diffraction on TiO2, Al2O3, MgO and ZnO: 64% off on average (our mark is 40%), and 12 are too large in size; 16 of 18 have the right sign. This missed our marks.", "The crystals' ionisation energies in HSE06, one-shot or self-consistent, against 9 from photoemission on oxides and GaN: 7% off on average (our mark is 10%), and 3 are too large in size; the changes between them are 71% off (mark 50%), and 24 of 27 go the right way. This missed our marks.", "A search with twice the effort, from another seed, found a lower form, by over 0.02 J/m², in 0 of 40 bare films that keep their phase. The largest gain was 0.00 J/m², or 0% of their mean surface energy.", "The records give the forms so found, but a film with no such start may have missed as much.", "In PBEsol, Quantum ESPRESSO's energies for each area differ from VASP's by 1.1% on average, in 82 of our bare films.", "On average over the 12 of our bare MgO films that had both, one-shot HSE06 differs from self-consistent HSE06 by 0.3% in the energy for each area, +0.18 eV (+3.1%) in the ionisation energy and +0.05 eV (+1.3%) in the gap."], "thickness_at_the_crystal's_density_nm": 0.74, "r²SCAN+rVV10_phase": "Of the 18 bonds that its middle has as cut, it has broken 0, and it has made 0 new. As vectors they lie 0.06 Å from the crystal's. The coordination there is 6.0. So it keeps its phase.", "energies": {"about": "The film's energy over that of its crystal, for the area of its two faces, so it's their mean.", "surface_energy_J_per_m2": {"r²SCAN+rVV10": 2.717, "r²SCAN": 2.539, "PBEsol": 2.383, "LDA": 2.568, "one-shot HSE06": 2.431, "HSE06": 2.425, "spread_as_percent_of_the_main_value": 12}, "the_compound's_usual_phase": "rock salt (Fm-3m)", "the_film's_energy_over_that_phase's_crystal_meV_per_cation": {"r²SCAN+rVV10": 840.8, "r²SCAN": 785.6, "PBEsol": 737.6, "LDA": 794.8, "one-shot HSE06": 752.4, "HSE06": 750.3}}, "r²SCAN+rVV10_stress": {"about": "The film's stress beyond its crystal's, as the mean of its two faces. It's positive where a face would shrink, and x is along the cell's first axis.", "surface_stress_N_per_m": {"xx": -4.59, "yy": 7.09, "xy": 0.0}}, "levels_eV": {"the_top's_vacuum_over_the_bottom's": {"r²SCAN+rVV10": 0.0, "r²SCAN": 0.0, "PBEsol": 0.0, "LDA": 0.0, "HSE06": 0.0}, "about_the_edges": "Against the vacuum beside each face. The film's own edges are its last filled and first empty levels, wherever in the film they lie. The crystal's edges are those of the bulk, placed by the mean potential at the middle layers' cations, so they leave out surface states and confinement.", "the_film's_own_edges": {"r²SCAN+rVV10": {"top": {"ionisation_energy": 4.82, "electron_affinity": 2.37}, "bottom": {"ionisation_energy": 4.82, "electron_affinity": 2.37}, "gap": 2.45}, "one-shot HSE06": {"top": {"ionisation_energy": 5.66, "electron_affinity": 2.28}, "bottom": {"ionisation_energy": 5.65, "electron_affinity": 2.28}, "gap": 3.37}, "HSE06": {"top": {"ionisation_energy": 5.45, "electron_affinity": 2.12}, "bottom": {"ionisation_energy": 5.45, "electron_affinity": 2.12}, "gap": 3.33}}, "the_crystal's_edges": {"r²SCAN+rVV10": {"top": {"ionisation_energy": 6.14, "electron_affinity": 0.4}, "bottom": {"ionisation_energy": 6.14, "electron_affinity": 0.39}, "gap": 5.75}, "one-shot HSE06": {"top": {"ionisation_energy": 6.92, "electron_affinity": 0.32}, "bottom": {"ionisation_energy": 6.92, "electron_affinity": 0.32}, "gap": 6.6}, "HSE06": {"top": {"ionisation_energy": 6.71, "electron_affinity": 0.07}, "bottom": {"ionisation_energy": 6.71, "electron_affinity": 0.07}, "gap": 6.63}}}, "r²SCAN+rVV10_structure": {"about": "Coordinations are Hoppe's effective ones, with their weighted bond lengths. An anion's charge is Bader's, with its hydrogens'. A face's anions are those down to 1.2 Å under its outer layer of cations.", "space_group_within_0.05_A": "Pmmm", "its_cut_leaves_two_like_faces": true, "the_crystal": {"coordination": 6.0, "bond_A": 2.093, "bader_charge_e": 1.67, "anions": ["1 O on 6 cations at 2.09 Å, -1.67 e"]}, "layers_of_cations_from_the_top": {"coordination": [3.9, 5.9, 6.0, 5.9, 3.9], "bond_A": [2.041, 2.078, 2.1, 2.078, 2.041], "bader_charge_e": [1.65, 1.66, 1.67, 1.66, 1.65]}, "spacings_between_them_A": [1.299, 1.541, 1.541, 1.298], "their_changes_from_the_crystal's_percent": [-12.3, 4.1, 4.1, -12.3], "each_face's_anions_and_any_foreign_ones_inside": {"top": ["1 O on 4 cations at 2.06 Å, -1.64 e"], "bottom": ["1 O on 4 cations at 2.06 Å, -1.64 e"]}, "cell_A": [[2.961, 0.0, 0.0], [0.0, 4.187, 0.0], [0.0, 0.0, 19.8]], "fractional_positions": {"O": "0.4997 0.9999 0.6474; 0.9997 0.4998 0.5755; 0.4997 0.9998 0.5000; 0.9997 0.4998 0.4245; 0.4997 0.9998 0.3526", "Mg": "0.4997 0.4999 0.6434; 0.9997 0.9998 0.5778; 0.4997 0.4998 0.5000; 0.9997 0.9998 0.4222; 0.4997 0.4998 0.3566"}}, "run_times": ["a crystal's r²SCAN+rVV10 relaxation in VASP, with steps from PET-MAD (2 atoms): 89 s on 8 vCPUs (AMD EPYC).", "a search of the faces with the learned potential PET-MAD, 2 runs (10 atoms): 59 to 63 s each on 16 vCPUs (Intel Xeon).", "a film's r²SCAN+rVV10 relaxation in VASP, with steps from PET-MAD (10 atoms): 165 s on 8 vCPUs (AMD EPYC).", "a film's single points in VASP, in r²SCAN+rVV10, r²SCAN, PBEsol and the LDA, with Bader's charges by critic2 (10 atoms): 202 s on 8 vCPUs (AMD EPYC).", "a film's one-shot HSE06 single point in VASP, after one in r²SCAN+rVV10 (10 atoms): 181 s on 8 vCPUs (AMD EPYC).", "a film's HSE06 single point in VASP, after one in r²SCAN+rVV10 (10 atoms): 212 s on 16 vCPUs (AMD EPYC).", "a crystal's single points in VASP, in r²SCAN+rVV10, r²SCAN, PBEsol and the LDA, with Bader's charges by critic2, 2 runs (2 atoms): 75 to 153 s each on 8 vCPUs (AMD EPYC, Intel Xeon).", "a crystal's one-shot HSE06 single point in VASP, after one in r²SCAN+rVV10, 2 runs (2 atoms): 71 to 81 s each on 8 vCPUs (AMD EPYC).", "a crystal's HSE06 single point in VASP, after one in r²SCAN+rVV10, 2 runs (2 atoms): 366 to 424 s each on 16 vCPUs (AMD EPYC)."]}